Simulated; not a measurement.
{"formula": "C16H8F4I2N2O2", "space_group": "P-1", "property": "relaxed structure and formation energy", "method": {"name": "r²SCAN+rVV10", "program": "dft", "known_error": "On molecular and organic crystals with hydrogen in our tests, none with a Hubbard U, it put 14 formation energies 0.1 eV per atom below their measured enthalpies, and made volumes 5% too small, on average. Its competing phases and elements may have used any of our builds. Put on one zero, their energies agreed within 0.13 meV per atom in nine of ten, but about one magnetic run in fifty ended in another state."}, "notes": ["The values with spin–orbit coupling rest on a further run, with no atom moved. All the others leave it out.", "The hull is built from a list of measured and predicted phases of these elements, in the same method. Most of those were relaxed by a learned potential and then loosely by DFT, which in a few left the potential's cell as it was.", "The formation energy leaves out zero-point energy, which matters with so much hydrogen.", "The cohesive energy is relative to free atoms, and not to free molecules.", "An organic compound can lie far above the hull and still keep, since its bonds change only over high barriers.", "The groups are judged by their atoms' distances, and leave out bonds to metals.", "A label such as C1 counts that element's sites, in the structure's order.", "The formation energy is relative to graphite, H₂ molecules, O₂ molecules, N₂ molecules, solid I₂ and F₂ molecules.", "Our list of phases has no other structure of this formula, so none was compared."], "caution": "Some of these results are doubtful; see the notes after them.", "structure": {"cell": {"a": 4.183, "b": 7.942, "c": 13.452, "alpha": 101.51, "beta": 99.46, "gamma": 101.13}, "sites": [["C", "2i", 0.0566, 0.3116, 0.4933], ["C", "2i", 0.0783, 0.2662, 0.6612], ["C", "2i", 0.1951, 0.8734, 0.3749], ["C", "2i", 0.2207, 0.8251, 0.5446], ["C", "2i", 0.2424, 0.8767, 0.9235], ["C", "2i", 0.3245, 0.852, 0.0229], ["C", "2i", 0.3558, 0.9249, 0.48], ["C", "2i", 0.4225, 0.027, 0.9027], ["H", "2i", 0.1805, 0.3891, 0.447], ["H", "2i", 0.2105, 0.3116, 0.7412], ["H", "2i", 0.3257, 0.8524, 0.6268], ["H", "2i", 0.2786, 0.942, 0.3186], ["O", "2i", 0.4679, 0.4858, 0.629], ["N", "2i", 0.2054, 0.3571, 0.5957], ["I", "2i", 0.1186, 0.3085, 0.1936], ["F", "2i", 0.1611, 0.7113, 0.0493], ["F", "2i", 0.3573, 0.0576, 0.8077]], "relaxed_in": "r²SCAN+rVV10", "before_relaxation": {"source": "a measured one from the Crystallography Open Database", "space_group": "P-1", "cell": {"a": 4.228, "b": 8.009, "c": 13.569, "alpha": 101.18, "beta": 98.95, "gamma": 102.35}, "sites": [["C", "2i", 0.0656, 0.3127, 0.4952], ["C", "2i", 0.0689, 0.269, 0.6617], ["C", "2i", 0.205, 0.8717, 0.3751], ["C", "2i", 0.2114, 0.8254, 0.5433], ["C", "2i", 0.2433, 0.8787, 0.9232], ["C", "2i", 0.3231, 0.8493, 0.0203], ["C", "2i", 0.3552, 0.9242, 0.4797], ["C", "2i", 0.4253, 0.0318, 0.9048], ["H", "2i", 0.195, 0.387, 0.45], ["H", "2i", 0.2, 0.322, 0.744], ["H", "2i", 0.282, 0.849, 0.626], ["H", "2i", 0.295, 0.936, 0.322], ["O", "2i", 0.4657, 0.4899, 0.6316], ["N", "2i", 0.2035, 0.3595, 0.597], ["I", "2i", 0.1175, 0.3026, 0.1933], ["F", "2i", 0.164, 0.7039, 0.0437], ["F", "2i", 0.362, 0.0672, 0.8121]]}}, "values": {"formation_energy_eV_per_atom": -0.192, "energy_above_hull_meV_per_atom": 438, "cohesive_energy_eV_per_atom": 5.01, "band_gap_eV": 1.89, "gap_is_direct": true, "least_direct_gap_eV": 1.89, "density_g_per_cm3": 2.33, "volume_Å3_per_atom": 12.35, "magnetic_order": "none", "formation_energy_with_spin_orbit_eV_per_atom": -0.191, "band_gap_with_spin_orbit_eV": 1.89, "least_direct_gap_with_spin_orbit_eV": 1.89, "covalent_groups_of_non_metals_per_formula_unit": {"C10H8N2O2": 1, "C6F4I2": 1}, "dimensions_of_bonding": 0, "is_polar": false, "nearest_neighbours_Å": {"C–H": 1.08, "O–N": 1.29, "C–F": 1.34, "C–C": 1.37, "C–I": 2.09}, "neighbours": {"C1 and C2": "1 H at 1.08 Å, 1 N at 1.36 Å and 1 C at 1.37 Å (N–C–C 121°)", "C3 and C4": "1 H at 1.08 Å and 2 C at 1.37 to 1.40 Å (C–C–C 121°)", "C5": "2 C at 1.39 Å (117° apart) and 1 I at 2.09 Å", "C6 and C8": "1 F at 1.34 Å and 2 C at 1.39 Å", "C7": "3 C (2 at 1.40 and 1 at 1.46 Å)", "H1, H2, H3 and H4": "1 C at 1.08 Å", "O": "1 N at 1.29 Å", "N": "1 O at 1.29 Å and 2 C at 1.36 Å", "I": "1 C at 2.09 Å", "F1 and F2": "1 C at 1.34 Å"}, "lowest_mixture_of_other_formulas": [{"formula": "C", "share_of_atoms": 0.441}, {"formula": "NH4(HF)3F", "space_group": "R3c", "share_of_atoms": 0.235, "formation_energy_eV_per_atom": -1.365, "structure_is_from": "the Materials Project"}, {"formula": "NH4HF2", "space_group": "Pmna", "share_of_atoms": 0.157, "formation_energy_eV_per_atom": -1.183, "structure_is_from": "the Materials Project"}, {"formula": "CO2", "space_group": "Pa-3", "share_of_atoms": 0.088, "formation_energy_eV_per_atom": -1.384, "structure_is_from": "the Materials Project"}, {"formula": "I2", "share_of_atoms": 0.059}, {"formula": "N2", "space_group": "P4_2/mnm", "share_of_atoms": 0.02, "formation_energy_eV_per_atom": -0.047, "structure_is_from": "the Materials Project"}], "energy_above_that_mixture_meV_per_atom": 438}, "measured": ["Measured at 90 K: a = 4.228 Å, b = 8.009 Å, c = 13.569 Å, α = 101.18°, β = 98.95° and γ = 102.35° (Acta Crystallographica, Section B, 2004; COD 2102614). The relaxed volume is 2.5% smaller. In the measured cell, the relaxed fractional coordinates put every atom but H within 0.10 Å of its measured place, and every H within 0.18 Å. A measured place of H is often rough, above all where it was found with X-rays, which hardly see H and put it too near the atom that it is bonded to.", "Measured: volume 12.67 Å³/atom (90 K, diffraction)."], "notes_on_the_results": {"notes": ["DFT reaches this structure both by itself and after a learned potential has taken the relaxation's first steps. No distortion of lower symmetry was looked for, except any that an order of spins or orbitals brings, so the crystal may be unstable against one.", "The strongest bonds, judged by their lengths, form separate C₁₀H₈O₂N₂ and C₆I₂F₄ groups, and the shortest contact between those is H–O at 2.13 Å. That joins two of one kind of part, and not parts of different kinds. Between atoms other than H it is O–I at 2.71 Å.", "No moments survive from a start with parallel spins.", "The band gap is direct, at the zone-boundary point k = (0.5, 0, 0). Here k is in the reciprocal axes of the conventional cell.", "In our tests on crystals of molecules, so narrow a gap in r²SCAN+rVV10 was typically 25 to 40% narrower than HSE06's, which may itself be too narrow."]}, "run_times": {"relaxation_and_ground_state": ["The learned potential PET-MAD, first guess at the structure, which DFT may not use (34 atoms): 26 s on 4 vCPUs (Intel Xeon).", "r²SCAN+rVV10 single point, 3 runs (34 atoms): from 7 s (16 k-points) to 13 s (30 k-points, spin-polarised) on 16 vCPUs (AMD EPYC), summing to 31 s.", "r²SCAN+rVV10 relaxation, 5 runs (34 atoms): from 9 s (30 k-points, 2 steps) to 31 s (30 k-points, 12 steps) on 16 vCPUs (AMD EPYC), summing to 83 s.", "r²SCAN+rVV10 single point with band energies, 3 runs (34 atoms, 30 k-points): from 9 s (bands at 24 k-points) to 10 s (bands at 30 k-points) on 16 vCPUs (AMD EPYC), summing to 29 s.", "r²SCAN+rVV10+SOC single point with band energies (34 atoms, 16 k-points, bands at 12 k-points): 14 s on 16 vCPUs (AMD EPYC).", "Together these used 44 vCPU-minutes."]}}